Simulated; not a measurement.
{"material": "amorphous SiO₂/largely crystalline HfO₂ with an oxide layer of 75% V and 25% La", "family": "dipole layers between amorphous silica and largely crystalline hafnia", "design": {"dopant": "La", "codopant": "V", "share": 75}, "added_cations_1e14_per_cm2": {"La": 1.81, "V": 5.44}, "method": "Learned potentials made this structure. NEP89 quenched the two films, and PET-MAD relaxed them, and then, with every mass set to 25 u, melted the middle of the stack at 5000 K, held it at 3200 K for 4.5 ps, cooled it to 1400 K in 9 ps and then to 100 K, and relaxed it. r²SCAN at 500 eV (PAW, Γ point, dipole correction) then relaxed it for up to 12 steps, towards 0.12 eV/Å. Atoms tagged 0 stayed where the potentials put them, and those tagged 2 moved as one body. The undoped stacks' and crystalline oxides' values were calculated beforehand in the DFT code, with the same PAW files. A threshold shift is the vacuum step of a blank, which is the same stack with a layer of HfO₂, less this stack's.", "check_against_measurements": "This method missed its check: for six elements, differences between mean shifts were 0.32 V off, where 0.25 was allowed and predicting no change gives 0.44. That supports a large change's direction, and not its size. The other quantities are unchecked. No measured shift was compared for V.", "limits": "There is no silicon channel, gate metal or fixed charge, and the layer was put at the interface by hand. The potentials have no explicit long-range electrostatics. PET-MAD's energies favour large dipoles more than r²SCAN's do, so it probably exaggerates differences between layers. The slab's free faces can set its gap. The melt's height is fixed by an assumed volume for each oxide, which the added thickness mostly repeats.", "note": "This is one small glass. Its step scatters from glass to glass by 0.6 to 1.2 V, depending on the layer, so only the mean of many is a prediction. A state's shares are as the DFT code divides it among the atoms, and another division would give other shares.", "zero_of_the_shifts": "The blank only adds HfO₂ to HfO₂, which should shift nothing, yet its vacuum step lies 0.26 ± 0.05 V from that of the stack with no layer, for an unknown cause. So the zero of these shifts is unsure by about that much, and those from the blank were mostly more negative than the measured ones.", "threshold_shift_of_all_cells_V": {"mean": -0.343, "standard_error": 0.073, "cells": 127, "mean_from_the_stack_with_no_layer": -0.077}, "r2SCAN": {"vacuum_step_hafnia_less_silica_eV": -1.019, "slab_gap_eV": 1.619, "highest_filled_state_shares": {"O": 0.94, "Si": 0.0, "Hf": 0.06, "V": 0.0, "La": 0.0}, "lowest_empty_state_shares": {"O": 0.26, "Si": 0.0, "Hf": 0.02, "V": 0.72, "La": 0.0}, "threshold_shift_V": -0.658, "largest_force_left_eV_per_angstrom": 0.076, "dopants": {"La": {"effective_coordination_number": 6.8, "oxygen_bond_angstrom": 2.515, "share_of_its_oxygens_on_Si": 0.23, "share_of_its_oxygens_on_Hf": 0.38}, "V": {"effective_coordination_number": 3.72, "oxygen_bond_angstrom": 1.717, "share_of_its_oxygens_on_Si": 0.1, "share_of_its_oxygens_on_Hf": 0.52}}, "Si_O_Si_bridges": 46, "oxygens_on_one_Si": 4, "O_O_bonds": 0}, "structure_from_the_learned_potentials": {"cell_angstrom": [10.5, 10.5, 30.0], "elements": "O O O O Si O O Si Si Si O O Si O O O O Si Si O O O O O Si Si O Si O O O O O Si Si Si O Si Si Si Si O O O O O O Si O O O O O O O O O O Si Si Si O O Si O O Si O O O Si O O O Hf O O Hf O O O Hf O O Hf O Hf Hf O O O O Hf Hf Hf O O O Hf Hf O O O O O O O Hf Hf Hf Hf O O Hf Hf O O O O Hf O O Hf Hf O Hf O Hf O O O Hf O O O O O O Hf O O O O O V O O V La La O O O O V O O O V V O O O O O O O V O O", "tags": "01001011111001110110111010011010100000000111001001101010000100000110111021211212122221222112111221122222221111111222111112112112121212122222121111111111111111111111111111", "positions_angstrom": [[6.782, 2.084, 7.554], [9.09, 8.461, 10.825], [2.41, 1.189, 8.352], [6.141, 0.869, 5.314], [9.74, 5.884, 13.996], [6.708, 7.78, 6.583], [2.143, 5.04, 17.294], [10.306, 0.712, 11.612], [10.478, 5.064, 9.838], [6.072, 8.794, 13.096], [3.654, 3.988, 10.324], [4.824, 8.987, 5.435], [7.979, 6.825, 7.001], [0.179, 3.294, 16.131], [4.674, 6.268, 9.798], [9.285, 5.984, 10.383], [10.348, 5.186, 8.236], [2.382, 0.384, 9.803], [8.484, 7.276, 9.912], [9.706, 1.882, 7.957], [1.234, 0.783, 10.856], [7.68, 8.681, 13.074], [6.986, 7.022, 10.381], [5.014, 4.557, 7.751], [5.168, 10.381, 10.77], [10.426, 5.354, 6.621], [1.465, 5.712, 6.169], [0.138, 3.461, 12.102], [2.168, 9.335, 9.36], [2.702, 5.34, 8.447], [1.757, 3.529, 12.144], [10.083, 3.88, 6.064], [10.148, 2.002, 12.579], [9.359, 0.531, 8.791], [7.016, 2.098, 5.941], [4.957, 0.007, 6.043], [5.346, 5.989, 5.493], [6.513, 0.741, 8.411], [1.21, 9.049, 8.075], [5.143, 7.518, 6.102], [9.977, 2.309, 6.41], [5.658, 10.162, 12.301], [10.043, 9.937, 12.59], [10.399, 4.084, 18.47], [9.336, 6.486, 6.125], [7.905, 10.429, 8.43], [3.71, 0.532, 10.678], [2.366, 6.455, 7.32], [0.948, 1.643, 6.075], [2.746, 0.603, 16.935], [6.094, 0.935, 9.954], [7.331, 5.355, 7.19], [9.869, 7.298, 13.199], [8.602, 1.874, 5.601], [2.687, 4.295, 14.792], [1.222, 7.476, 7.865], [6.362, 3.542, 5.541], [3.753, 7.246, 6.966], [2.174, 0.802, 6.755], [5.458, 7.41, 10.586], [5.979, 4.816, 6.471], [10.334, 9.829, 8.35], [5.356, 10.391, 7.64], [4.13, 4.898, 9.068], [1.809, 9.721, 6.727], [0.364, 5.817, 15.214], [2.548, 4.716, 11.359], [3.577, 0.885, 5.935], [9.268, 0.802, 10.376], [5.166, 8.911, 10.045], [9.175, 8.58, 12.447], [8.545, 7.534, 8.321], [7.683, 5.633, 22.859], [7.599, 7.05, 19.207], [2.431, 6.752, 23.156], [9.318, 5.792, 17.167], [0.666, 1.656, 18.867], [9.433, 1.5, 23.157], [9.5, 9.572, 20.937], [7.681, 8.159, 22.667], [7.466, 9.688, 18.647], [4.181, 4.168, 24.256], [4.173, 2.912, 22.673], [5.932, 8.125, 24.619], [2.431, 1.503, 23.157], [4.36, 7.141, 18.916], [5.934, 6.751, 23.151], [4.181, 9.417, 24.254], [2.434, 5.318, 24.686], [5.415, 8.562, 14.54], [4.511, 3.119, 16.423], [0.678, 8.158, 22.67], [7.839, 8.573, 20.562], [2.524, 0.66, 19.132], [4.193, 3.206, 20.532], [5.935, 5.316, 24.679], [0.68, 2.909, 22.674], [6.05, 9.598, 20.749], [5.98, 0.569, 19.266], [5.933, 1.501, 23.156], [9.432, 2.873, 24.627], [2.429, 8.125, 24.625], [5.932, 0.065, 24.682], [2.433, 0.067, 24.683], [4.181, 0.386, 22.863], [7.681, 2.909, 22.671], [5.94, 4.285, 20.9], [6.014, 5.716, 19.446], [7.748, 3.136, 20.612], [0.551, 2.975, 20.538], [4.265, 8.436, 20.53], [3.192, 8.329, 16.461], [9.413, 1.879, 21.068], [0.682, 9.414, 24.254], [7.682, 9.413, 24.252], [9.433, 0.064, 24.684], [8.027, 3.518, 16.549], [9.763, 8.465, 18.71], [5.793, 7.02, 21.036], [0.492, 8.351, 20.517], [9.386, 7.007, 21.051], [7.683, 0.384, 22.865], [9.342, 2.275, 17.744], [2.653, 5.862, 19.323], [9.431, 8.122, 24.622], [9.322, 5.813, 19.372], [2.623, 7.059, 20.982], [7.684, 4.167, 24.252], [5.966, 1.784, 20.946], [9.431, 5.316, 24.681], [6.522, 5.896, 17.089], [0.683, 4.165, 24.258], [2.426, 1.738, 20.929], [5.931, 2.876, 24.624], [2.041, 9.284, 14.35], [0.683, 0.382, 22.864], [0.684, 5.631, 22.865], [2.431, 2.876, 24.629], [9.434, 6.75, 23.152], [4.173, 8.161, 22.669], [9.53, 4.361, 20.807], [4.181, 5.635, 22.864], [7.743, 1.905, 18.924], [0.773, 6.578, 19.226], [3.534, 4.56, 16.106], [4.311, 4.61, 18.996], [10.176, 3.622, 10.535], [4.348, 1.337, 16.331], [3.302, 7.236, 13.988], [5.578, 8.346, 16.891], [5.29, 7.578, 12.23], [5.649, 0.465, 17.061], [1.368, 5.526, 10.534], [8.1, 8.468, 16.421], [2.064, 9.537, 16.003], [8.26, 5.715, 14.718], [9.977, 4.619, 13.032], [4.35, 0.927, 14.812], [7.873, 5.189, 16.375], [8.907, 9.367, 17.528], [4.218, 1.855, 19.017], [7.683, 4.54, 19.101], [3.202, 5.767, 12.354], [4.304, 9.84, 18.998], [2.281, 4.248, 20.462], [4.356, 5.986, 15.774], [9.197, 0.519, 16.952], [0.438, 4.781, 16.73], [2.123, 9.498, 20.163], [0.584, 9.243, 16.639]]}, "structure_after_r2SCAN": {"cell_angstrom": [10.5, 10.5, 30.0], "elements": "O O O O Si O O Si Si Si O O Si O O O O Si Si O O O O O Si Si O Si O O O O O Si Si Si O Si Si Si Si O O O O O O Si O O O O O O O O O O Si Si Si O O Si O O Si O O O Si O O O Hf O O Hf O O O Hf O O Hf O Hf Hf O O O O Hf Hf Hf O O O Hf Hf O O O O O O O Hf Hf Hf Hf O O Hf Hf O O O O Hf O O Hf Hf O Hf O Hf O O O Hf O O O O O O Hf O O O O O V O O V La La O O O O V O O O V V O O O O O O O V O O", "tags": "01001011111001110110111010011010100000000111001001101010000100000110111021211212122221222112111221122222221111111222111112112112121212122222121111111111111111111111111111", "positions_angstrom": [[6.782, 2.084, 7.554], [9.182, 8.43, 10.765], [2.41, 1.189, 8.352], [6.141, 0.869, 5.314], [9.901, 5.925, 13.914], [6.708, 7.78, 6.583], [2.424, 5.212, 17.182], [10.338, 0.731, 11.594], [10.474, 5.035, 9.833], [6.169, 8.814, 13.031], [3.662, 4.0, 10.327], [4.824, 8.987, 5.435], [7.979, 6.825, 7.001], [0.585, 3.368, 16.025], [4.702, 6.28, 9.76], [9.25, 5.916, 10.374], [10.348, 5.186, 8.236], [2.4, 0.381, 9.796], [8.51, 7.246, 9.904], [9.706, 1.882, 7.957], [1.251, 0.828, 10.822], [7.771, 8.654, 12.995], [7.01, 7.042, 10.377], [5.014, 4.557, 7.751], [5.19, 10.388, 10.75], [10.426, 5.354, 6.621], [1.465, 5.712, 6.169], [0.193, 3.455, 12.086], [2.168, 9.334, 9.36], [2.702, 5.34, 8.447], [1.807, 3.573, 12.168], [10.083, 3.88, 6.064], [10.203, 2.004, 12.583], [9.359, 0.531, 8.791], [7.016, 2.098, 5.941], [4.957, 0.007, 6.043], [5.346, 5.989, 5.493], [6.513, 0.741, 8.411], [1.21, 9.049, 8.075], [5.143, 7.518, 6.102], [9.977, 2.309, 6.41], [5.76, 10.181, 12.247], [10.12, 9.936, 12.548], [10.697, 4.276, 18.297], [9.336, 6.486, 6.125], [7.905, 10.429, 8.43], [3.716, 0.502, 10.696], [2.366, 6.455, 7.32], [0.948, 1.643, 6.075], [3.036, 0.762, 16.764], [6.082, 0.97, 9.938], [7.331, 5.355, 7.19], [10.015, 7.322, 13.102], [8.602, 1.874, 5.601], [3.025, 4.604, 14.703], [1.222, 7.476, 7.865], [6.362, 3.542, 5.541], [3.753, 7.246, 6.966], [2.174, 0.802, 6.755], [5.479, 7.418, 10.561], [5.979, 4.816, 6.471], [10.334, 9.829, 8.35], [5.356, 10.391, 7.64], [4.13, 4.898, 9.068], [1.809, 9.721, 6.727], [0.595, 5.873, 15.053], [2.563, 4.761, 11.349], [3.577, 0.885, 5.935], [9.274, 0.8, 10.379], [5.184, 8.92, 10.021], [9.268, 8.578, 12.38], [8.545, 7.534, 8.321], [8.013, 5.897, 22.681], [7.917, 7.259, 19.049], [2.761, 7.016, 22.977], [9.628, 5.98, 17.026], [0.995, 1.858, 18.695], [9.763, 1.765, 22.979], [9.809, 9.825, 20.721], [8.01, 8.424, 22.489], [7.763, 9.868, 18.437], [4.511, 4.433, 24.077], [4.503, 3.176, 22.494], [6.261, 8.389, 24.44], [2.76, 1.768, 22.979], [4.69, 7.367, 18.761], [6.263, 7.015, 22.972], [4.51, 9.682, 24.075], [2.764, 5.582, 24.507], [5.54, 8.644, 14.488], [4.823, 3.289, 16.272], [1.008, 8.423, 22.491], [8.152, 8.802, 20.376], [2.851, 0.88, 18.966], [4.516, 3.427, 20.342], [6.264, 5.581, 24.501], [1.009, 3.174, 22.496], [6.374, 9.849, 20.567], [6.308, 0.79, 19.072], [6.262, 1.765, 22.977], [9.762, 3.138, 24.449], [2.759, 8.39, 24.447], [6.261, 0.329, 24.504], [2.762, 0.331, 24.505], [4.511, 0.65, 22.685], [8.011, 3.173, 22.493], [6.252, 4.516, 20.727], [6.332, 5.934, 19.289], [8.071, 3.354, 20.432], [0.882, 3.206, 20.374], [4.588, 8.674, 20.365], [3.332, 8.455, 16.412], [9.749, 2.119, 20.887], [1.011, 9.678, 24.076], [8.012, 9.678, 24.074], [9.762, 0.328, 24.506], [8.391, 3.646, 16.458], [10.049, 8.648, 18.538], [6.128, 7.274, 20.865], [0.796, 8.6, 20.34], [9.708, 7.26, 20.879], [8.012, 0.648, 22.687], [9.678, 2.385, 17.577], [2.968, 6.103, 19.167], [9.76, 8.386, 24.443], [9.645, 6.054, 19.209], [2.958, 7.296, 20.812], [8.013, 4.431, 24.074], [6.282, 2.025, 20.755], [9.76, 5.58, 24.503], [6.803, 6.046, 17.014], [1.012, 4.43, 24.08], [2.763, 1.975, 20.75], [6.26, 3.141, 24.445], [2.322, 9.391, 14.223], [1.012, 0.647, 22.686], [1.013, 5.895, 22.687], [2.76, 3.14, 24.451], [9.763, 7.014, 22.974], [4.503, 8.425, 22.491], [9.871, 4.597, 20.628], [4.51, 5.899, 22.686], [8.082, 2.081, 18.777], [1.094, 6.802, 19.065], [3.872, 4.756, 16.05], [4.621, 4.832, 18.807], [10.235, 3.577, 10.514], [4.632, 1.509, 16.151], [3.409, 7.25, 13.98], [5.848, 8.509, 16.784], [5.347, 7.599, 12.209], [5.94, 0.643, 16.872], [1.354, 5.528, 10.521], [8.358, 8.598, 16.245], [2.3, 9.695, 15.872], [8.439, 5.814, 14.668], [10.02, 4.631, 12.974], [4.623, 1.119, 14.628], [8.163, 5.32, 16.336], [9.206, 9.513, 17.309], [4.54, 2.073, 18.822], [8.011, 4.755, 18.938], [3.219, 5.878, 12.255], [4.618, 10.057, 18.829], [2.601, 4.486, 20.289], [4.663, 6.202, 15.786], [9.441, 0.675, 16.741], [0.744, 4.878, 16.611], [2.441, 9.734, 20.007], [0.782, 9.451, 16.458]]}, "run_times": ["melt and quench of 2 cells with the learned potential PET-MAD, 64 runs (170 atoms): 3,049 to 9,246 s each on 4 vCPUs (AMD EPYC).", "r²SCAN relaxation, 128 runs (170 atoms): 120 to 1,245 s each on 16 vCPUs (AMD EPYC, Intel Xeon).", "HSE06 single point, 4 runs (170 atoms): 857 to 1,393 s each on 16 vCPUs (AMD EPYC, Intel Xeon)."]}